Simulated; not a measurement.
{"formula": "YTiIr2Al", "space_group": "I-4m2", "property": "Bader charges", "method": {"name": "r²SCAN, with Bader's analysis of the density", "program": "our DFT code", "known_error": "In our tests on over 100 crystals, our DFT code's and VASP's mean charges of an element differed by 0.01 e in the median, and by about 0.3 e at most, in perchlorates, where our DFT code's match a calculation with all the electrons."}, "notes": ["A Bader charge is not an oxidation state: in a salt it's usually smaller, and in an alloy it also counts how the atoms share the space.", "Our own script averages the atoms' charges, and gives any maximum of the density on a bond between two like atoms of a non-metal or metalloid to those atoms.", "Electrons between the atoms, as in an electride, count as an atom's unless the density has a maximum there.", "The values leave out spin–orbit coupling."], "structure": {"cell": {"a": 4.021, "c": 11.392}, "sites": [["Y", "2a", 0, 0, 0], ["Ti", "2c", 0, 0.5, 0.25], ["Ir", "4e", 0, 0, 0.3852], ["Al", "2d", 0, 0.5, 0.75]], "relaxed_in": "r²SCAN", "starting_structure": "a calculated one from the Alexandria database"}, "values": {"mean_charges_e": {"Y": 1.81, "Ti": 1.42, "Ir": -2.56, "Al": 1.89}, "mean_basin_volumes_Å3": {"Y": 15.2, "Ti": 10.2, "Ir": 30.0, "Al": 6.7}}, "ground_state": {"method": "r²SCAN", "program": "our DFT code", "energy_above_hull_meV_per_atom": 25, "magnetic_order": "none"}, "run_times": {"this_property": ["Our DFT code, r²SCAN single point with Bader charges (5 atoms, 864 k-points): 20 s on 4 vCPUs (AMD EPYC)."]}}